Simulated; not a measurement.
{"formula": "Na2HPO4", "space_group": "P2_1", "property": "effective masses", "method": {"name": "r²SCAN without spin–orbit coupling or phonons, as the bare bands' conductivity masses, averaged over each edge's carriers at 300 K", "program": "The DFT code and BoltzTraP2 26.3.1", "known_error": "We have no test on bands as narrow as its holes', whose masses depend strongly on the functional, and whose real carriers often hop as small polarons, while in our tests the electrons' masses of 12 semiconductors were 8% off HSE06's."}, "notes": ["A carrier's mass is the harmonic mean over directions.", "The distance to the next band is the least at one k-point, among the states within 0.1 eV of the edge.", "Coordinates of k are in the reciprocal axes of the conventional cell.", "The remaining notes are on the crystal's structure and ground state.", "The gap in r²SCAN is typically 20 to 30% too narrow, by our tests."], "structure": {"cell": {"a": 5.407, "b": 6.828, "c": 5.448, "beta": 116.16}, "sites": [["Na", "2a", 0.0026, 0, 0.4919], ["Na", "2a", 0.3893, 0.2496, 0.2799], ["H", "2a", 0.0383, 0.5204, 0.0364], ["P", "2a", 0.3381, 0.7616, 0.1175], ["O", "2a", 0.2141, 0.9379, 0.2012], ["O", "2a", 0.214, 0.5689, 0.1985], ["O", "2a", 0.2378, 0.7542, 0.8096], ["O", "2a", 0.3531, 0.2506, 0.7106]], "relaxed_in": "r²SCAN", "starting_structure": "a calculated one from the Alexandria database"}, "values": {"electron_mass_mₑ": 0.51, "electron_masses_by_direction_mₑ": {"along b": 0.49, "at 3° from a": 0.51, "at 3° from the normal to the ab plane": 0.54}, "electron_density_of_states_mass_mₑ": 0.51, "effective_density_of_conduction_states_at_300_K_per_cm3": 9e+18, "conduction_bottom_at": "Γ", "distance_to_the_next_conduction_band_eV": 2.94, "hole_mass_mₑ": 14, "hole_masses_by_direction_mₑ": {"along b": 9.5, "normal to the bc plane": 13, "along c": 34}, "hole_density_of_states_mass_mₑ": 17, "effective_density_of_valence_states_at_300_K_per_cm3": 1.7e+21, "valence_top_at": "zone-boundary point k = (0.5, 0, −0.5)", "distance_to_the_next_valence_band_eV": 0.0}, "ground_state": {"method": "r²SCAN", "program": "dft", "energy_above_hull_meV_per_atom": 0, "magnetic_order": "none"}, "run_times": {"this_property": ["r²SCAN single point with band energies, 5 runs (16 atoms, 60 k-points): from 8 s (bands at 87 k-points) to 25 s (bands at 320 k-points) on 16 vCPUs, summing to 95 s.", "BoltzTraP2, band interpolation and Boltzmann transport (16 atoms, 6 bands, 479 irreducible k-points): 6 s on 4 vCPUs (AMD EPYC).", "Together these used 26 vCPU-minutes."]}}